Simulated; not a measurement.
{"formula": "K2Tl3PuO6", "space_group": "C2/m", "property": "altermagnetism and spin splitting", "method": {"name": "r²SCAN+U (U = 1 eV on Pu)", "program": "dft", "known_error": "Its classing of a given order agreed with a second analysis for all 137 antiferromagnets in our tests, so it is as sure as the calculated order and structure."}, "notes": ["In the calculated order, spins are opposed in all of the Pu–Pu pairs at 6.38 Å and in none at 6.56 Å. The real crystal's pattern can be another.", "The values leave out spin–orbit coupling.", "The remaining notes are on the crystal's structure and ground state.", "The moments on plutonium are the spins alone, without the orbital moment, which opposes the spin and is usually as large or larger. The real moments on plutonium, and their order, may be quite different, or they may vanish.", "With spin–orbit coupling a gap in r²SCAN+U is usually too narrow, so it needn't be nearer the real one than the gap without.", "r²SCAN+U can choose the wrong magnetic order, or give one to a crystal that really has none."], "structure": {"cell": {"a": 6.559, "b": 11.419, "c": 6.379, "beta": 107.63}, "sites": [["K", "4g", 0, 0.1682, 0], ["Tl", "2c", 0, 0, 0.5], ["Tl", "4h", 0, 0.3429, 0.5], ["Pu", "2b", 0, 0.5, 0], ["O", "4i", 0.3201, 0, 0.2363], ["O", "8j", 0.1867, 0.3796, 0.1722]], "relaxed_in": "r²SCAN+U (U = 1 eV on Pu)", "starting_structure": "a calculated one from the Alexandria database"}, "values": {"is_altermagnet": false, "largest_spin_moment_within_a_sphere_μB": 1.21}, "ground_state": {"method": "r²SCAN+U", "program": "dft", "energy_above_hull_meV_per_atom": 54, "magnetic_order": "antiferromagnetic"}, "notes_on_the_results": {"notes": ["It isn't an altermagnet, since a translation takes one spin's atoms to the other's, which makes the two spins' bands the same at every k-point. None of the orders that were searched is one."]}}